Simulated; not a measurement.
{"material": "amorphous Hf₀.₈Sr₀.₂O₁.₈ on GaN", "family": "amorphous insulators on GaN and silicon carbide", "design": {"channel": "GaN", "host": "Hf", "guest": "Sr", "share": 0.2, "nitrogen": 0}, "what": "one periodic stack of amorphous Hf₀.₈Sr₀.₂O₁.₈ and GaN(0001), with two interfaces", "formula": "Ga120Hf28Sr7H18N120O72", "method": "Quenched from the melt with the learned potential PET-MAD, and partly relaxed in r²SCAN with the channel's inner planes held. The barriers use this stack's line-up, HSE06 edges for the channel, and dielectric-dependent PBE0 edges for the vibrating glass. The channel is two mirrored halves, whose backs are capped with hydrogen and face each other across a gap.", "check_against_measurements": {"summary": "Barriers for holes were compared with 18 photoemission values from three groups, mostly of simple oxides on GaN. A change of insulator within one group's values was 0.63 eV off, against 1.03 eV for predicting no change, but among the metal oxides alone it was hardly better than predicting no change. Barriers for electrons failed the same check (1.6 eV off, no better than no change), and oxynitrides, the interface's own dipole and the other properties are unchecked.", "properties": {"barrier for holes": {"bar": "missed, with an error in a change of 0.63 eV, where 0.5 was allowed and predicting no change gives 1.03", "least_change_taken_as_resolved": "0.65 eV"}}, "failed": {"barrier for electrons": "an error in a change of 1.63 eV, against a bar of 0.50 and 1.60 for predicting no change"}}, "known_limit": "Against 12 measured cases on GaN and SiC, ten of this method's conduction edges were within about 0.8 eV, as often high as low. MgO's was about 3 eV too low, and that of an oxide of Al and Ti 1.5 eV too high. So a change in the barrier for electrons between insulators was no better than predicting none.", "caveats": ["By our own rule, a cell is partly crystallised if its cations' strongest Bragg peak is over half a perfect crystal's. Glassy ones have 0.15 to 0.4 of it, and some lie between.", "The hybrid's gaps of these glasses can miss those of real films by about 2 eV either way. Silica's is 9.9 eV against a measured 8.9 (Afanas'ev and Stesmans, 2000), and MgO's barriers on GaN are 2.3 eV for holes and 0.1 for electrons, against a measured 1.2 and 2.8 (Supardan and colleagues, 2019)."], "against_photoemission": "This very pair wasn't compared. In the check's HfO₂ on GaN, the barrier for holes is 0.31 eV above the median of 2 series of measurements (whose values span 1.3 eV). This design may miss by another amount.", "quench_ps": 13.8, "partly_crystallised": false, "strongest_bragg_peak_of_the_cations": 0.251, "barriers_ev": {"electrons": 2.182, "holes": 1.002}, "r2scan_gap_at_one_k_point_ev": 1.89, "largest_force_left_ev_angstrom": 0.089, "structure_from_learned_potential": {"lattice_angstrom": [[9.567, 5.524, 0.0], [-9.567, 5.524, 0.0], [0.0, 0.0, 44.915]], "sites_fractional": [["Ga", 0.9983, 0.5078, 0.6256], ["Ga", 0.1655, 0.8408, 0.6251], ["Ga", 0.9913, 0.9976, 0.6254], ["Ga", 0.1612, 0.331, 0.616], ["Ga", 0.3299, 0.6674, 0.6254], ["Ga", 0.3289, 0.1762, 0.6285], ["Ga", 0.4998, 0.5025, 0.6253], ["Ga", 0.6617, 0.8373, 0.6244], ["Ga", 0.4935, 0.9959, 0.6253], ["Ga", 0.6637, 0.3309, 0.6243], ["Ga", 0.8272, 0.6684, 0.6236], ["Ga", 0.8306, 0.1682, 0.6267], ["N", 0.1658, 0.6708, 0.6111], ["N", 0.3322, 0.0088, 0.6117], ["N", 0.1594, 0.163, 0.6101], ["N", 0.3308, 0.4991, 0.6107], ["N", 0.4937, 0.8314, 0.6096], ["N", 0.4992, 0.3361, 0.6108], ["N", 0.6621, 0.6703, 0.6102], ["N", 0.8283, 0.0041, 0.6103], ["N", 0.6628, 0.1643, 0.6114], ["N", 0.8294, 0.5003, 0.6104], ["N", 0.995, 0.8339, 0.61], ["N", 0.9967, 0.3385, 0.6107], ["Ga", 0.1667, 0.6676, 0.5675], ["Ga", 0.3336, 0.0016, 0.5679], ["Ga", 0.1664, 0.1636, 0.5663], ["Ga", 0.3355, 0.5021, 0.5662], ["Ga", 0.4996, 0.8336, 0.5668], ["Ga", 0.4996, 0.3331, 0.5675], ["Ga", 0.6663, 0.6674, 0.5668], ["Ga", 0.8327, 0.0006, 0.5672], ["Ga", 0.6659, 0.1658, 0.5675], ["Ga", 0.8326, 0.5, 0.5669], ["Ga", 0.9995, 0.8333, 0.5669], ["Ga", 0.9971, 0.3338, 0.5663], ["N", 0.0, 0.5, 0.5526], ["N", 0.1667, 0.8333, 0.5526], ["N", 0.0, 0.0, 0.5526], ["N", 0.1667, 0.3333, 0.5526], ["N", 0.3333, 0.6667, 0.5526], ["N", 0.3333, 0.1667, 0.5526], ["N", 0.5, 0.5, 0.5526], ["N", 0.6667, 0.8333, 0.5526], ["N", 0.5, 0.0, 0.5526], ["N", 0.6667, 0.3333, 0.5526], ["N", 0.8333, 0.6667, 0.5526], ["N", 0.8333, 0.1667, 0.5526], ["Ga", 0.0, 0.5, 0.509], ["Ga", 0.1667, 0.8333, 0.509], ["Ga", 0.0, 0.0, 0.509], ["Ga", 0.1667, 0.3333, 0.509], ["Ga", 0.3333, 0.6667, 0.509], ["Ga", 0.3333, 0.1667, 0.509], ["Ga", 0.5, 0.5, 0.509], ["Ga", 0.6667, 0.8333, 0.509], ["Ga", 0.5, 0.0, 0.509], ["Ga", 0.6667, 0.3333, 0.509], ["Ga", 0.8333, 0.6667, 0.509], ["Ga", 0.8333, 0.1667, 0.509], ["N", 0.1667, 0.6667, 0.4948], ["N", 0.3333, 1.0, 0.4948], ["N", 0.1667, 0.1667, 0.4948], ["N", 0.3333, 0.5, 0.4948], ["N", 0.5, 0.8333, 0.4948], ["N", 0.5, 0.3333, 0.4948], ["N", 0.6667, 0.6667, 0.4948], ["N", 0.8333, 1.0, 0.4948], ["N", 0.6667, 0.1667, 0.4948], ["N", 0.8333, 0.5, 0.4948], ["N", 0.0, 0.8333, 0.4948], ["N", 1.0, 0.3333, 0.4948], ["Ga", 0.1667, 0.6667, 0.4512], ["Ga", 0.3333, 1.0, 0.4512], ["Ga", 0.1667, 0.1667, 0.4512], ["Ga", 0.3333, 0.5, 0.4512], ["Ga", 0.5, 0.8333, 0.4512], ["Ga", 0.5, 0.3333, 0.4512], ["Ga", 0.6667, 0.6667, 0.4512], ["Ga", 0.8333, 1.0, 0.4512], ["Ga", 0.6667, 0.1667, 0.4512], ["Ga", 0.8333, 0.5, 0.4512], ["Ga", 0.0, 0.8333, 0.4512], ["Ga", 1.0, 0.3333, 0.4512], ["N", 0.0, 0.5, 0.437], ["N", 0.1667, 0.8333, 0.437], ["N", 0.0, 0.0, 0.437], ["N", 0.1667, 0.3333, 0.437], ["N", 0.3333, 0.6667, 0.437], ["N", 0.3333, 0.1667, 0.437], ["N", 0.5, 0.5, 0.437], ["N", 0.6667, 0.8333, 0.437], ["N", 0.5, 0.0, 0.437], ["N", 0.6667, 0.3333, 0.437], ["N", 0.8333, 0.6667, 0.437], ["N", 0.8333, 0.1667, 0.437], ["Ga", 0.0, 0.5, 0.3934], ["Ga", 0.1667, 0.8333, 0.3934], ["Ga", 0.0, 0.0, 0.3934], ["Ga", 0.1667, 0.3333, 0.3934], ["Ga", 0.3333, 0.6667, 0.3934], ["Ga", 0.3333, 0.1667, 0.3934], ["Ga", 0.5, 0.5, 0.3934], ["Ga", 0.6667, 0.8333, 0.3934], ["Ga", 0.5, 0.0, 0.3934], ["Ga", 0.6667, 0.3333, 0.3934], ["Ga", 0.8333, 0.6667, 0.3934], ["Ga", 0.8333, 0.1667, 0.3934], ["N", 0.1667, 0.6667, 0.3791], ["N", 0.3333, 1.0, 0.3791], ["N", 0.1667, 0.1667, 0.3791], ["N", 0.3333, 0.5, 0.3791], ["N", 0.5, 0.8333, 0.3791], ["N", 0.5, 0.3333, 0.3791], ["N", 0.6667, 0.6667, 0.3791], ["N", 0.8333, 1.0, 0.3791], ["N", 0.6667, 0.1667, 0.3791], ["N", 0.8333, 0.5, 0.3791], ["N", 0.0, 0.8333, 0.3791], ["N", 1.0, 0.3333, 0.3791], ["H", 0.3333, 1.0, 0.3564], ["H", 0.1667, 0.1667, 0.3564], ["H", 0.3333, 0.5, 0.3564], ["H", 0.5, 0.8333, 0.3564], ["H", 0.6667, 0.6667, 0.3564], ["H", 0.6667, 0.1667, 0.3564], ["H", 0.8333, 0.5, 0.3564], ["H", 0.0, 0.8333, 0.3564], ["H", 1.0, 0.3333, 0.3564], ["Ga", 0.0026, 0.5044, 0.0016], ["Ga", 0.1698, 0.8332, 0.9996], ["Ga", 0.0023, 0.0048, 0.9981], ["Ga", 0.1694, 0.3348, 0.0009], ["Ga", 0.3371, 0.6664, 0.9987], ["Ga", 0.3344, 0.1653, 0.0], ["Ga", 0.5037, 0.5012, 0.9999], ["Ga", 0.6702, 0.8388, 0.9994], ["Ga", 0.4992, 0.0012, 0.0003], ["Ga", 0.6643, 0.3317, 0.0005], ["Ga", 0.8335, 0.6701, 0.0092], ["Ga", 0.8343, 0.1686, 0.0002], ["N", 0.1719, 0.6686, 0.0144], ["N", 0.3332, 0.0001, 0.0151], ["N", 0.1674, 0.1662, 0.0143], ["N", 0.3365, 0.5002, 0.0145], ["N", 0.503, 0.8357, 0.0137], ["N", 0.4992, 0.3332, 0.0143], ["N", 0.6678, 0.6725, 0.0156], ["N", 0.836, 0.0021, 0.0138], ["N", 0.6678, 0.1671, 0.0148], ["N", 0.8321, 0.5012, 0.015], ["N", 0.0026, 0.8377, 0.0137], ["N", 0.0008, 0.3349, 0.0146], ["Ga", 0.1684, 0.6674, 0.0576], ["Ga", 0.3339, 0.0005, 0.0579], ["Ga", 0.167, 0.1667, 0.0576], ["Ga", 0.3336, 0.5002, 0.0576], ["Ga", 0.5002, 0.8337, 0.0573], ["Ga", 0.4994, 0.3331, 0.0576], ["Ga", 0.6645, 0.6674, 0.0591], ["Ga", 0.8338, 0.0003, 0.0574], ["Ga", 0.6668, 0.1662, 0.0579], ["Ga", 0.833, 0.4979, 0.059], ["Ga", 0.0031, 0.8368, 0.0584], ["Ga", 0.0, 0.3328, 0.0579], ["N", 0.0, 0.5, 0.0721], ["N", 0.1667, 0.8333, 0.0721], ["N", 0.0, 0.0, 0.0721], ["N", 0.1667, 0.3333, 0.0721], ["N", 0.3333, 0.6667, 0.0721], ["N", 0.3333, 0.1667, 0.0721], ["N", 0.5, 0.5, 0.0721], ["N", 0.6667, 0.8333, 0.0721], ["N", 0.5, 0.0, 0.0721], ["N", 0.6667, 0.3333, 0.0721], ["N", 0.8333, 0.6667, 0.0721], ["N", 0.8333, 0.1667, 0.0721], ["Ga", 0.0, 0.5, 0.1156], ["Ga", 0.1667, 0.8333, 0.1156], ["Ga", 0.0, 0.0, 0.1156], ["Ga", 0.1667, 0.3333, 0.1156], ["Ga", 0.3333, 0.6667, 0.1156], ["Ga", 0.3333, 0.1667, 0.1156], ["Ga", 0.5, 0.5, 0.1156], ["Ga", 0.6667, 0.8333, 0.1156], ["Ga", 0.5, 0.0, 0.1156], ["Ga", 0.6667, 0.3333, 0.1156], ["Ga", 0.8333, 0.6667, 0.1156], ["Ga", 0.8333, 0.1667, 0.1156], ["N", 0.1667, 0.6667, 0.1299], ["N", 0.3333, 1.0, 0.1299], ["N", 0.1667, 0.1667, 0.1299], ["N", 0.3333, 0.5, 0.1299], ["N", 0.5, 0.8333, 0.1299], ["N", 0.5, 0.3333, 0.1299], ["N", 0.6667, 0.6667, 0.1299], ["N", 0.8333, 1.0, 0.1299], ["N", 0.6667, 0.1667, 0.1299], ["N", 0.8333, 0.5, 0.1299], ["N", 0.0, 0.8333, 0.1299], ["N", 1.0, 0.3333, 0.1299], ["Ga", 0.1667, 0.6667, 0.1735], ["Ga", 0.3333, 1.0, 0.1735], ["Ga", 0.1667, 0.1667, 0.1735], ["Ga", 0.3333, 0.5, 0.1735], ["Ga", 0.5, 0.8333, 0.1735], ["Ga", 0.5, 0.3333, 0.1735], ["Ga", 0.6667, 0.6667, 0.1735], ["Ga", 0.8333, 1.0, 0.1735], ["Ga", 0.6667, 0.1667, 0.1735], ["Ga", 0.8333, 0.5, 0.1735], ["Ga", 0.0, 0.8333, 0.1735], ["Ga", 1.0, 0.3333, 0.1735], ["N", 0.0, 0.5, 0.1877], ["N", 0.1667, 0.8333, 0.1877], ["N", 0.0, 0.0, 0.1877], ["N", 0.1667, 0.3333, 0.1877], ["N", 0.3333, 0.6667, 0.1877], ["N", 0.3333, 0.1667, 0.1877], ["N", 0.5, 0.5, 0.1877], ["N", 0.6667, 0.8333, 0.1877], ["N", 0.5, 0.0, 0.1877], ["N", 0.6667, 0.3333, 0.1877], ["N", 0.8333, 0.6667, 0.1877], ["N", 0.8333, 0.1667, 0.1877], ["Ga", 0.0, 0.5, 0.2313], ["Ga", 0.1667, 0.8333, 0.2313], ["Ga", 0.0, 0.0, 0.2313], ["Ga", 0.1667, 0.3333, 0.2313], ["Ga", 0.3333, 0.6667, 0.2313], ["Ga", 0.3333, 0.1667, 0.2313], ["Ga", 0.5, 0.5, 0.2313], ["Ga", 0.6667, 0.8333, 0.2313], ["Ga", 0.5, 0.0, 0.2313], ["Ga", 0.6667, 0.3333, 0.2313], ["Ga", 0.8333, 0.6667, 0.2313], ["Ga", 0.8333, 0.1667, 0.2313], ["N", 0.1667, 0.6667, 0.2455], ["N", 0.3333, 1.0, 0.2455], ["N", 0.1667, 0.1667, 0.2455], ["N", 0.3333, 0.5, 0.2455], ["N", 0.5, 0.8333, 0.2455], ["N", 0.5, 0.3333, 0.2455], ["N", 0.6667, 0.6667, 0.2455], ["N", 0.8333, 1.0, 0.2455], ["N", 0.6667, 0.1667, 0.2455], ["N", 0.8333, 0.5, 0.2455], ["N", 0.0, 0.8333, 0.2455], ["N", 1.0, 0.3333, 0.2455], ["H", 0.3333, 1.0, 0.2683], ["H", 0.1667, 0.1667, 0.2683], ["H", 0.3333, 0.5, 0.2683], ["H", 0.5, 0.8333, 0.2683], ["H", 0.6667, 0.6667, 0.2683], ["H", 0.6667, 0.1667, 0.2683], ["H", 0.8333, 0.5, 0.2683], ["H", 0.0, 0.8333, 0.2683], ["H", 1.0, 0.3333, 0.2683], ["O", 0.1577, 0.3253, 0.9599], ["Hf", 0.6596, 0.1758, 0.9342], ["O", 0.5682, 0.3752, 0.7247], ["Hf", 0.6662, 0.7227, 0.8707], ["O", 0.6497, 0.8474, 0.6655], ["O", 0.0167, 0.1869, 0.911], ["O", 0.6075, 0.7687, 0.7181], ["Hf", 0.7134, 0.0626, 0.7496], ["O", 0.3688, 0.3374, 0.7977], ["O", 0.4535, 0.2351, 0.8501], ["Hf", 0.4744, 0.8116, 0.6911], ["O", 0.6044, 0.5777, 0.9046], ["O", 0.0546, 0.3903, 0.7176], ["O", 0.9754, 0.561, 0.8707], ["O", 0.4, 0.7914, 0.8486], ["O", 0.8535, 0.2125, 0.6663], ["O", 0.3168, 0.1487, 0.9589], ["Hf", 0.4873, 0.3841, 0.8791], ["O", 0.5127, 0.5127, 0.6666], ["Hf", 0.4807, 0.6822, 0.7535], ["Hf", 0.3735, 0.9674, 0.7676], ["Hf", 0.7414, 0.7505, 0.8007], ["O", 0.8094, 0.6587, 0.6654], ["O", 0.6648, 0.8697, 0.7757], ["O", 0.376, 0.778, 0.7793], ["Sr", 0.0622, 0.9651, 0.7537], ["O", 0.6882, 0.8407, 0.957], ["Sr", 0.9528, 0.6392, 0.8171], ["Hf", 0.1297, 0.3408, 0.8742], ["O", 0.6659, 0.3847, 0.8901], ["Hf", 0.3094, 0.9703, 0.9317], ["Hf", 0.5135, 0.9376, 0.8826], ["O", 0.3616, 0.046, 0.8058], ["O", 0.1981, 0.4789, 0.781], ["O", 0.2078, 0.5155, 0.8475], ["Hf", 0.8407, 0.9996, 0.9273], ["Hf", 0.3269, 0.4681, 0.8176], ["O", 0.4233, 0.4874, 0.7424], ["O", 0.8325, 0.5142, 0.7124], ["O", 0.0005, 0.022, 0.9567], ["O", 0.7609, 0.609, 0.7757], ["O", 0.3259, 0.2203, 0.6672], ["Sr", 0.8955, 0.0956, 0.8255], ["O", 0.4974, 0.6465, 0.8005], ["O", 0.1683, 0.256, 0.8393], ["O", 0.8293, 0.1658, 0.9585], ["Hf", 0.4013, 0.3038, 0.757], ["O", 0.9861, 0.5248, 0.6667], ["O", 0.9335, 0.9054, 0.8015], ["O", 0.1248, 0.7132, 0.7199], ["Sr", 0.7849, 0.5368, 0.9309], ["O", 0.6829, 0.8609, 0.8365], ["Hf", 0.5609, 0.1989, 0.8183], ["O", 0.7643, 0.6727, 0.8397], ["O", 0.8914, 0.179, 0.7772], ["O", 0.6975, 0.0381, 0.9081], ["O", 0.6665, 0.3269, 0.9601], ["Sr", 0.21, 0.0362, 0.8461], ["O", 0.181, 0.2297, 0.7484], ["O", 0.921, 0.8118, 0.7149], ["Hf", 0.8264, 0.3711, 0.8693], ["O", 0.5577, 0.5362, 0.9612], ["Hf", 0.8806, 0.3551, 0.6945], ["O", 0.4725, 0.5205, 0.8529], ["O", 0.144, 0.4908, 0.9049], ["O", 0.1989, 0.0343, 0.9072], ["O", 0.4942, 0.0191, 0.9596], ["Hf", 0.1966, 0.6784, 0.8694], ["Sr", 0.4362, 0.1194, 0.6946], ["O", 0.1485, 0.8481, 0.665], ["O", 0.8475, 0.0388, 0.7239], ["O", 0.5943, 0.054, 0.8444], ["O", 0.3325, 0.6691, 0.7263], ["Hf", 0.7569, 0.4405, 0.7548], ["O", 0.3285, 0.0948, 0.744], ["O", 0.1528, 0.7958, 0.846], ["O", 0.1727, 0.8388, 0.9597], ["O", 0.4958, 0.0932, 0.9053], ["O", 0.4766, 0.9628, 0.666], ["O", 0.8233, 0.8633, 0.897], ["O", 0.3729, 0.6599, 0.9594], ["Hf", 0.8149, 0.8917, 0.6946], ["O", 0.1685, 0.8162, 0.7735], ["O", 0.8424, 0.3321, 0.915], ["O", 0.5335, 0.7696, 0.8969], ["Hf", 0.5273, 0.8685, 0.8132], ["O", 0.667, 0.331, 0.6669], ["Sr", 0.2904, 0.4313, 0.693], ["Hf", 0.0654, 0.313, 0.7567], ["Hf", 0.6527, 0.4818, 0.6868], ["O", 0.5807, 0.2999, 0.7781], ["O", 0.9929, 0.5046, 0.9614], ["Hf", 0.1842, 0.1765, 0.9323], ["O", 0.3409, 0.652, 0.666], ["O", 0.9559, 0.9882, 0.6647], ["O", 0.3003, 0.3238, 0.9003], ["O", 0.7593, 0.2572, 0.7329], ["O", 0.5127, 0.9662, 0.7299], ["O", 0.9333, 0.2692, 0.8618], ["O", 0.7549, 0.3594, 0.8283], ["Hf", 0.0202, 0.3737, 0.9371], ["Hf", 0.1641, 0.6469, 0.756], ["O", 0.5829, 0.0496, 0.7873], ["Hf", 0.9994, 0.7102, 0.6898], ["Hf", 0.5257, 0.6698, 0.9366], ["O", 0.9602, 0.5107, 0.7688], ["O", 0.31, 0.8293, 0.9013]]}, "structure_after_r2scan": {"lattice_angstrom": [[9.567, 5.524, 0.0], [-9.567, 5.524, 0.0], [0.0, 0.0, 44.915]], "sites_fractional": [["Ga", 0.9993, 0.5061, 0.6252], ["Ga", 0.1668, 0.8394, 0.6249], ["Ga", 0.9932, 0.9975, 0.6254], ["Ga", 0.1629, 0.3306, 0.6162], ["Ga", 0.332, 0.6668, 0.6255], ["Ga", 0.3305, 0.1748, 0.6281], ["Ga", 0.5018, 0.5015, 0.6253], ["Ga", 0.6639, 0.837, 0.6242], ["Ga", 0.495, 0.9942, 0.6254], ["Ga", 0.6642, 0.3305, 0.6239], ["Ga", 0.8297, 0.668, 0.6239], ["Ga", 0.8314, 0.1675, 0.6263], ["N", 0.1674, 0.6697, 0.6109], ["N", 0.3338, 0.0073, 0.6116], ["N", 0.161, 0.1627, 0.61], ["N", 0.3327, 0.4986, 0.6107], ["N", 0.4957, 0.8307, 0.6095], ["N", 0.4999, 0.3353, 0.6104], ["N", 0.6644, 0.6699, 0.6102], ["N", 0.8302, 0.0038, 0.6101], ["N", 0.6634, 0.1634, 0.6112], ["N", 0.8308, 0.5001, 0.6103], ["N", 0.9966, 0.8334, 0.61], ["N", 0.9981, 0.3375, 0.6105], ["Ga", 0.1671, 0.6675, 0.5675], ["Ga", 0.3339, 0.0015, 0.568], ["Ga", 0.1663, 0.1635, 0.5664], ["Ga", 0.3357, 0.5021, 0.5664], ["Ga", 0.4998, 0.8335, 0.5669], ["Ga", 0.4997, 0.3331, 0.5674], ["Ga", 0.6667, 0.6675, 0.5671], ["Ga", 0.8329, 0.0006, 0.5672], ["Ga", 0.6658, 0.1656, 0.5675], ["Ga", 0.8327, 0.5002, 0.567], ["Ga", 0.9995, 0.8332, 0.5671], ["Ga", 0.9973, 0.3338, 0.5664], ["N", 0.0, 0.5, 0.5526], ["N", 0.1667, 0.8333, 0.5526], ["N", 0.0, 0.0, 0.5526], ["N", 0.1667, 0.3333, 0.5526], ["N", 0.3333, 0.6667, 0.5526], ["N", 0.3333, 0.1667, 0.5526], ["N", 0.5, 0.5, 0.5526], ["N", 0.6667, 0.8333, 0.5526], ["N", 0.5, 0.0, 0.5526], ["N", 0.6667, 0.3333, 0.5526], ["N", 0.8333, 0.6667, 0.5526], ["N", 0.8333, 0.1667, 0.5526], ["Ga", 0.0, 0.5, 0.509], ["Ga", 0.1667, 0.8333, 0.509], ["Ga", 0.0, 0.0, 0.509], ["Ga", 0.1667, 0.3333, 0.509], ["Ga", 0.3333, 0.6667, 0.509], ["Ga", 0.3333, 0.1667, 0.509], ["Ga", 0.5, 0.5, 0.509], ["Ga", 0.6667, 0.8333, 0.509], ["Ga", 0.5, 0.0, 0.509], ["Ga", 0.6667, 0.3333, 0.509], ["Ga", 0.8333, 0.6667, 0.509], ["Ga", 0.8333, 0.1667, 0.509], ["N", 0.1667, 0.6667, 0.4948], ["N", 0.3333, 1.0, 0.4948], ["N", 0.1667, 0.1667, 0.4948], ["N", 0.3333, 0.5, 0.4948], ["N", 0.5, 0.8333, 0.4948], ["N", 0.5, 0.3333, 0.4948], ["N", 0.6667, 0.6667, 0.4948], ["N", 0.8333, 1.0, 0.4948], ["N", 0.6667, 0.1667, 0.4948], ["N", 0.8333, 0.5, 0.4948], ["N", 0.0, 0.8333, 0.4948], ["N", 1.0, 0.3333, 0.4948], ["Ga", 0.1667, 0.6667, 0.4512], ["Ga", 0.3333, 1.0, 0.4512], ["Ga", 0.1667, 0.1667, 0.4512], ["Ga", 0.3333, 0.5, 0.4512], ["Ga", 0.5, 0.8333, 0.4512], ["Ga", 0.5, 0.3333, 0.4512], ["Ga", 0.6667, 0.6667, 0.4512], ["Ga", 0.8333, 1.0, 0.4512], ["Ga", 0.6667, 0.1667, 0.4512], ["Ga", 0.8333, 0.5, 0.4512], ["Ga", 0.0, 0.8333, 0.4512], ["Ga", 1.0, 0.3333, 0.4512], ["N", 0.0, 0.5, 0.437], ["N", 0.1667, 0.8333, 0.437], ["N", 0.0, 0.0, 0.437], ["N", 0.1667, 0.3333, 0.437], ["N", 0.3333, 0.6667, 0.437], ["N", 0.3333, 0.1667, 0.437], ["N", 0.5, 0.5, 0.437], ["N", 0.6667, 0.8333, 0.437], ["N", 0.5, 0.0, 0.437], ["N", 0.6667, 0.3333, 0.437], ["N", 0.8333, 0.6667, 0.437], ["N", 0.8333, 0.1667, 0.437], ["Ga", 0.0, 0.5, 0.3934], ["Ga", 0.1667, 0.8333, 0.3934], ["Ga", 0.0, 0.0, 0.3934], ["Ga", 0.1667, 0.3333, 0.3934], ["Ga", 0.3333, 0.6667, 0.3934], ["Ga", 0.3333, 0.1667, 0.3934], ["Ga", 0.5, 0.5, 0.3934], ["Ga", 0.6667, 0.8333, 0.3934], ["Ga", 0.5, 0.0, 0.3934], ["Ga", 0.6667, 0.3333, 0.3934], ["Ga", 0.8333, 0.6667, 0.3934], ["Ga", 0.8333, 0.1667, 0.3934], ["N", 0.1667, 0.6667, 0.3791], ["N", 0.3333, 1.0, 0.3791], ["N", 0.1667, 0.1667, 0.3791], ["N", 0.3333, 0.5, 0.3791], ["N", 0.5, 0.8333, 0.3791], ["N", 0.5, 0.3333, 0.3791], ["N", 0.6667, 0.6667, 0.3791], ["N", 0.8333, 1.0, 0.3791], ["N", 0.6667, 0.1667, 0.3791], ["N", 0.8333, 0.5, 0.3791], ["N", 0.0, 0.8333, 0.3791], ["N", 1.0, 0.3333, 0.3791], ["H", 0.3333, 1.0, 0.3564], ["H", 0.1667, 0.1667, 0.3564], ["H", 0.3333, 0.5, 0.3564], ["H", 0.5, 0.8333, 0.3564], ["H", 0.6667, 0.6667, 0.3564], ["H", 0.6667, 0.1667, 0.3564], ["H", 0.8333, 0.5, 0.3564], ["H", 0.0, 0.8333, 0.3564], ["H", 1.0, 0.3333, 0.3564], ["Ga", 0.0045, 0.5021, 0.0009], ["Ga", 0.1703, 0.8298, 0.9996], ["Ga", 0.0021, 0.0017, 0.9981], ["Ga", 0.1709, 0.3313, 0.0008], ["Ga", 0.3387, 0.6642, 0.9983], ["Ga", 0.335, 0.1617, 0.9997], ["Ga", 0.5038, 0.4976, 0.9999], ["Ga", 0.6706, 0.836, 0.9991], ["Ga", 0.5011, 0.0006, 0.9991], ["Ga", 0.6659, 0.33, 0.9997], ["Ga", 0.8335, 0.6679, 0.0089], ["Ga", 0.8342, 0.1659, 0.9992], ["N", 0.173, 0.6655, 0.0143], ["N", 0.3346, 0.9972, 0.0148], ["N", 0.1683, 0.1629, 0.0142], ["N", 0.3372, 0.4977, 0.0144], ["N", 0.5038, 0.8346, 0.0133], ["N", 0.5004, 0.3299, 0.0142], ["N", 0.6676, 0.6699, 0.0155], ["N", 0.8363, 0.0001, 0.0136], ["N", 0.669, 0.1657, 0.0143], ["N", 0.834, 0.4997, 0.0145], ["N", 0.0033, 0.8353, 0.0137], ["N", 0.0018, 0.332, 0.0141], ["Ga", 0.1686, 0.6669, 0.0575], ["Ga", 0.3343, 0.0002, 0.0576], ["Ga", 0.1672, 0.1663, 0.0575], ["Ga", 0.3335, 0.4999, 0.0575], ["Ga", 0.5002, 0.8338, 0.0569], ["Ga", 0.4995, 0.3325, 0.0574], ["Ga", 0.6644, 0.6673, 0.0589], ["Ga", 0.8337, 0.0002, 0.0572], ["Ga", 0.6668, 0.1658, 0.0574], ["Ga", 0.8332, 0.4976, 0.0587], ["Ga", 0.0031, 0.8366, 0.0582], ["Ga", 0.0001, 0.3324, 0.0575], ["N", 0.0, 0.5, 0.0721], ["N", 0.1667, 0.8333, 0.0721], ["N", 0.0, 0.0, 0.0721], ["N", 0.1667, 0.3333, 0.0721], ["N", 0.3333, 0.6667, 0.0721], ["N", 0.3333, 0.1667, 0.0721], ["N", 0.5, 0.5, 0.0721], ["N", 0.6667, 0.8333, 0.0721], ["N", 0.5, 0.0, 0.0721], ["N", 0.6667, 0.3333, 0.0721], ["N", 0.8333, 0.6667, 0.0721], ["N", 0.8333, 0.1667, 0.0721], ["Ga", 0.0, 0.5, 0.1156], ["Ga", 0.1667, 0.8333, 0.1156], ["Ga", 0.0, 0.0, 0.1156], ["Ga", 0.1667, 0.3333, 0.1156], ["Ga", 0.3333, 0.6667, 0.1156], ["Ga", 0.3333, 0.1667, 0.1156], ["Ga", 0.5, 0.5, 0.1156], ["Ga", 0.6667, 0.8333, 0.1156], ["Ga", 0.5, 0.0, 0.1156], ["Ga", 0.6667, 0.3333, 0.1156], ["Ga", 0.8333, 0.6667, 0.1156], ["Ga", 0.8333, 0.1667, 0.1156], ["N", 0.1667, 0.6667, 0.1299], ["N", 0.3333, 1.0, 0.1299], ["N", 0.1667, 0.1667, 0.1299], ["N", 0.3333, 0.5, 0.1299], ["N", 0.5, 0.8333, 0.1299], ["N", 0.5, 0.3333, 0.1299], ["N", 0.6667, 0.6667, 0.1299], ["N", 0.8333, 1.0, 0.1299], ["N", 0.6667, 0.1667, 0.1299], ["N", 0.8333, 0.5, 0.1299], ["N", 0.0, 0.8333, 0.1299], ["N", 1.0, 0.3333, 0.1299], ["Ga", 0.1667, 0.6667, 0.1735], ["Ga", 0.3333, 1.0, 0.1735], ["Ga", 0.1667, 0.1667, 0.1735], ["Ga", 0.3333, 0.5, 0.1735], ["Ga", 0.5, 0.8333, 0.1735], ["Ga", 0.5, 0.3333, 0.1735], ["Ga", 0.6667, 0.6667, 0.1735], ["Ga", 0.8333, 1.0, 0.1735], ["Ga", 0.6667, 0.1667, 0.1735], ["Ga", 0.8333, 0.5, 0.1735], ["Ga", 0.0, 0.8333, 0.1735], ["Ga", 1.0, 0.3333, 0.1735], ["N", 0.0, 0.5, 0.1877], ["N", 0.1667, 0.8333, 0.1877], ["N", 0.0, 0.0, 0.1877], ["N", 0.1667, 0.3333, 0.1877], ["N", 0.3333, 0.6667, 0.1877], ["N", 0.3333, 0.1667, 0.1877], ["N", 0.5, 0.5, 0.1877], ["N", 0.6667, 0.8333, 0.1877], ["N", 0.5, 0.0, 0.1877], ["N", 0.6667, 0.3333, 0.1877], ["N", 0.8333, 0.6667, 0.1877], ["N", 0.8333, 0.1667, 0.1877], ["Ga", 0.0, 0.5, 0.2313], ["Ga", 0.1667, 0.8333, 0.2313], ["Ga", 0.0, 0.0, 0.2313], ["Ga", 0.1667, 0.3333, 0.2313], ["Ga", 0.3333, 0.6667, 0.2313], ["Ga", 0.3333, 0.1667, 0.2313], ["Ga", 0.5, 0.5, 0.2313], ["Ga", 0.6667, 0.8333, 0.2313], ["Ga", 0.5, 0.0, 0.2313], ["Ga", 0.6667, 0.3333, 0.2313], ["Ga", 0.8333, 0.6667, 0.2313], ["Ga", 0.8333, 0.1667, 0.2313], ["N", 0.1667, 0.6667, 0.2455], ["N", 0.3333, 1.0, 0.2455], ["N", 0.1667, 0.1667, 0.2455], ["N", 0.3333, 0.5, 0.2455], ["N", 0.5, 0.8333, 0.2455], ["N", 0.5, 0.3333, 0.2455], ["N", 0.6667, 0.6667, 0.2455], ["N", 0.8333, 1.0, 0.2455], ["N", 0.6667, 0.1667, 0.2455], ["N", 0.8333, 0.5, 0.2455], ["N", 0.0, 0.8333, 0.2455], ["N", 1.0, 0.3333, 0.2455], ["H", 0.3333, 1.0, 0.2683], ["H", 0.1667, 0.1667, 0.2683], ["H", 0.3333, 0.5, 0.2683], ["H", 0.5, 0.8333, 0.2683], ["H", 0.6667, 0.6667, 0.2683], ["H", 0.6667, 0.1667, 0.2683], ["H", 0.8333, 0.5, 0.2683], ["H", 0.0, 0.8333, 0.2683], ["H", 1.0, 0.3333, 0.2683], ["O", 0.1627, 0.3149, 0.9598], ["Hf", 0.6563, 0.1797, 0.9307], ["O", 0.5729, 0.3648, 0.7244], ["Hf", 0.6709, 0.7117, 0.8709], ["O", 0.656, 0.8456, 0.6651], ["O", 0.0183, 0.1761, 0.9107], ["O", 0.6146, 0.7581, 0.7173], ["Hf", 0.7211, 0.0546, 0.7501], ["O", 0.3752, 0.3267, 0.7982], ["O", 0.4602, 0.2287, 0.8504], ["Hf", 0.4821, 0.808, 0.6911], ["O", 0.6175, 0.5657, 0.9042], ["O", 0.062, 0.3793, 0.7172], ["O", 0.9747, 0.5444, 0.8714], ["O", 0.4021, 0.7761, 0.8485], ["O", 0.8529, 0.2087, 0.6659], ["O", 0.3173, 0.1384, 0.9588], ["Hf", 0.492, 0.3706, 0.8809], ["O", 0.5185, 0.5082, 0.6662], ["Hf", 0.4899, 0.6752, 0.7533], ["Hf", 0.382, 0.9606, 0.7672], ["Hf", 0.7452, 0.7378, 0.8009], ["O", 0.8146, 0.6566, 0.6657], ["O", 0.6717, 0.8598, 0.7754], ["O", 0.3838, 0.7701, 0.779], ["Sr", 0.0707, 0.9584, 0.7545], ["O", 0.688, 0.8331, 0.9568], ["Sr", 0.9515, 0.6203, 0.8179], ["Hf", 0.1337, 0.3256, 0.8739], ["O", 0.6609, 0.3455, 0.8947], ["Hf", 0.3083, 0.9548, 0.9316], ["Hf", 0.5117, 0.9227, 0.8827], ["O", 0.3655, 0.0386, 0.8052], ["O", 0.2074, 0.4707, 0.7806], ["O", 0.2104, 0.4992, 0.847], ["Hf", 0.8383, 0.9948, 0.9274], ["Hf", 0.337, 0.46, 0.8178], ["O", 0.4346, 0.4808, 0.7428], ["O", 0.8366, 0.5065, 0.7122], ["O", 0.9981, 0.0112, 0.9567], ["O", 0.7653, 0.5976, 0.7755], ["O", 0.3274, 0.2151, 0.6668], ["Sr", 0.9048, 0.0807, 0.8252], ["O", 0.5041, 0.6363, 0.8005], ["O", 0.1687, 0.2363, 0.8395], ["O", 0.832, 0.1608, 0.9577], ["Hf", 0.4092, 0.2956, 0.7574], ["O", 0.9876, 0.5175, 0.6661], ["O", 0.9381, 0.8913, 0.8016], ["O", 0.1263, 0.6895, 0.7188], ["Sr", 0.8088, 0.5343, 0.9294], ["O", 0.6869, 0.848, 0.8363], ["Hf", 0.5643, 0.1893, 0.8185], ["O", 0.7659, 0.658, 0.8399], ["O", 0.8993, 0.1674, 0.7772], ["O", 0.6946, 0.032, 0.9077], ["O", 0.6748, 0.3266, 0.9595], ["Sr", 0.2161, 0.0223, 0.8469], ["O", 0.1891, 0.2239, 0.748], ["O", 0.9331, 0.8094, 0.7147], ["Hf", 0.8301, 0.3526, 0.8695], ["O", 0.5554, 0.5259, 0.9611], ["Hf", 0.8895, 0.3502, 0.695], ["O", 0.4763, 0.5051, 0.8537], ["O", 0.1497, 0.4776, 0.9047], ["O", 0.194, 0.0157, 0.9076], ["O", 0.4978, 0.0191, 0.9584], ["Hf", 0.1993, 0.6612, 0.8694], ["Sr", 0.4445, 0.1187, 0.6943], ["O", 0.151, 0.8409, 0.6648], ["O", 0.8503, 0.0306, 0.7232], ["O", 0.5912, 0.0399, 0.8445], ["O", 0.3418, 0.6606, 0.7261], ["Hf", 0.7631, 0.4302, 0.7547], ["O", 0.3379, 0.0882, 0.7435], ["O", 0.1547, 0.7767, 0.8455], ["O", 0.1701, 0.8249, 0.9598], ["O", 0.4849, 0.075, 0.9037], ["O", 0.4799, 0.9578, 0.6657], ["O", 0.8238, 0.8592, 0.8969], ["O", 0.3778, 0.657, 0.9591], ["Hf", 0.8207, 0.8834, 0.6945], ["O", 0.1779, 0.8105, 0.771], ["O", 0.8536, 0.322, 0.9146], ["O", 0.5347, 0.7546, 0.8967], ["Hf", 0.5318, 0.858, 0.8135], ["O", 0.6651, 0.3295, 0.6659], ["Sr", 0.2983, 0.4264, 0.694], ["Hf", 0.0721, 0.3047, 0.7568], ["Hf", 0.6575, 0.4787, 0.6874], ["O", 0.5874, 0.2903, 0.778], ["O", 0.9995, 0.4987, 0.9606], ["Hf", 0.1824, 0.1599, 0.9323], ["O", 0.3476, 0.6501, 0.6656], ["O", 0.9598, 0.9867, 0.6646], ["O", 0.3029, 0.3068, 0.9002], ["O", 0.7668, 0.2495, 0.7328], ["O", 0.5206, 0.9582, 0.7295], ["O", 0.9378, 0.2566, 0.8606], ["O", 0.7567, 0.3507, 0.8291], ["Hf", 0.0265, 0.3639, 0.9375], ["Hf", 0.1729, 0.6377, 0.756], ["O", 0.59, 0.0414, 0.7875], ["Hf", 0.0053, 0.7026, 0.69], ["Hf", 0.5284, 0.6604, 0.9368], ["O", 0.967, 0.4989, 0.7684], ["O", 0.3075, 0.8115, 0.9015]]}, "definitions": "The barrier for holes is the channel's valence edge less the insulator's, and that for electrons is the insulator's conduction edge less the channel's. By our own rule, the glass's valence edge passes over one filled level for every 20 anions, which in oxides usually puts it 0.2 to 0.7 eV under the highest, and with nitrogen can put it further. Its conduction edge passes over up to as many empty levels that are spread over fewer than ten atoms.", "run_times": ["r²SCAN and HSE06 on the channel's crystal (4 atoms): 11 s on 16 vCPUs (Intel Xeon).", "melt, quench and vibrations of the glass with PET-MAD, 6 runs (98 atoms): 1,876 to 2,606 s each on 4 vCPUs (AMD EPYC).", "r²SCAN relaxation of the glass in the DFT code, 6 runs (98 atoms): 123 to 429 s each on 16 vCPUs (AMD EPYC, Intel Xeon).", "levels of the glass in the DFT code, once with HSE06 and twice with dielectric-dependent PBE0, 6 runs (98 atoms): 647 to 1,351 s each on 16 vCPUs (AMD EPYC, Intel Xeon).", "melt and quench of the insulator on the channel with PET-MAD, 10 runs (275 atoms): 570 to 1,622 s each on 16 vCPUs (AMD EPYC, Intel Xeon).", "r²SCAN relaxation of the stack in the DFT code, 10 runs (365 atoms): 509 to 1,015 s each on 16 vCPUs (AMD EPYC, Intel Xeon)."]}